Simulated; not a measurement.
{"formula": "Ba3AgN", "space_group": "P6_3/mmc", "property": "electric field gradients and quadrupole couplings", "method": {"name": "r²SCAN+rVV10", "program": "dft", "known_error": "In our tests on 74 crystals, 83 quadrupole couplings of various elements lay typically 10% from the measured ones, and within 25% four times in five, though small ones can be far off."}, "notes": ["The gradients are for atoms at rest. Vzz is the tensor's principal value of largest size. A coupling is the size of eQVzz/h, for the isotope's tabulated quadrupole moment Q (Stone, IAEA, INDC(NDS)-0833, 2021)."], "caution": "Some of these results are doubtful; see the notes after them.", "values": {"sites": {"Ba": {"Vzz_1e21_V_per_m2": 9.91, "asymmetry": 0.29, "isotope": "137Ba", "quadrupole_coupling_size_MHz": 56.6, "highest_NQR_line_MHz": 28.7}, "Ag": {"Vzz_1e21_V_per_m2": 5.74, "asymmetry": 0.0}, "N": {"Vzz_1e21_V_per_m2": -0.84, "asymmetry": 0.0, "Vzz_axis": "along c", "isotope": "14N", "quadrupole_coupling_size_MHz": 0.417, "highest_NQR_line_MHz": 0.312}}}, "structure": {"cell": {"a": 7.675, "c": 6.564}, "sites": [["Ba", "6h", 0.8429, 0.6858, 0.25], ["Ag", "2c", "1/3", "2/3", 0.25], ["N", "2a", 0, 0, 0]], "relaxed_in": "r²SCAN+rVV10", "starting_structure": "a calculated one, made by putting other elements into a structure from the Materials Project or the Crystallography Open Database and relaxing it with the learned potential PET-OMat"}, "ground_state": {"method": "r²SCAN+rVV10", "program": "dft", "energy_above_hull_meV_per_atom": 57, "magnetic_order": "none"}, "notes_on_the_results": {"notes": ["By Löwdin's projections, N's p orbital along the axis of Vzz holds 1.37 electrons, and the two across it 1.37 each on average. These counts move charge from anions to cations, so they compare only between sites with like neighbours, and to about 0.03 electron. In our tests an imbalance of under 0.2 electron followed the gradient poorly.", "At Ba and Ag, a coarser mesh of k-points may change the gradient by up to a quarter, or by 0.04 × 10²¹ V/m² where it is small."]}, "run_times": {"this_property": ["r²SCAN+rVV10 single point with electric field gradients, 2 runs (10 atoms): 8 s (810 k-points) and 16 s (1,573 k-points) on 16 vCPUs (AMD EPYC).", "r²SCAN+rVV10 single point (10 atoms, 392 k-points): 18 s on 4 vCPUs (AMD EPYC).", "Together these used 7.6 vCPU-minutes."]}}